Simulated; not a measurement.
{"formula": "Rb2NaInP2", "space_group": "Ibam", "property": "band gap", "method": {"name": "HSE06, without phonons or spin–orbit coupling, but for the values that name the coupling", "program": "dft", "known_error": "In our tests on 150 semiconductors to which it gave 1 to 4 eV, HSE06 missed the measured gap by 0.3 eV on average, and was up to about 1 eV too narrow in ionic ones."}, "notes": ["Coordinates of k are in the reciprocal axes of the conventional cell."], "structure": {"cell": {"a": 6.707, "b": 15.377, "c": 6.661}, "sites": [["Rb", "8j", 0.2326, 0.1763, 0], ["Na", "4a", 0, 0, 0.25], ["In", "4b", 0.5, 0, 0.25], ["P", "8j", 0.2153, 0.4057, 0]], "relaxed_in": "r²SCAN+rVV10", "starting_structure": "a calculated one, made by putting other elements into a structure from the Materials Project or the Crystallography Open Database and relaxing it with the learned potential PET-OMat"}, "values": {"band_gap_eV": 1.79, "gap_type": "indirect", "valence_top_at": "zone-boundary point k = (0, 1, 0)", "conduction_bottom_at": "Γ", "least_direct_gap_eV": 1.86, "least_direct_gap_at": "Γ", "band_gap_with_spin_orbit_eV": 1.79}, "ground_state": {"method": "r²SCAN+rVV10", "program": "dft", "energy_above_hull_meV_per_atom": 0, "band_gap_eV": 1.48, "magnetic_order": "none"}, "notes_on_the_results": {"notes": ["Spin–orbit coupling doesn't change the gap in r²SCAN on this structure, and so is taken not to change HSE06's."]}, "run_times": {"this_property": ["HSE06 single point with band energies (12 atoms, 48 k-points, bands at 5 k-points): 20 s on 16 vCPUs (AMD EPYC).", "r²SCAN single point, 2 runs (12 atoms): 6 s (32 k-points) and 16 s (120 k-points) on 4 vCPUs (AMD EPYC).", "r²SCAN single point with band energies (12 atoms, 32 k-points, bands at 60 k-points): 6 s on 16 vCPUs (AMD EPYC).", "r²SCAN single point with band energies (12 atoms, 32 k-points, bands at 15 k-points): 9 s on 4 vCPUs (AMD EPYC).", "r²SCAN+SOC single point with band energies (12 atoms, 32 k-points, with a search for the band edges over many further k-points): 14 s on 16 vCPUs (AMD EPYC).", "Together these used 13 vCPU-minutes.", "Of these, the runs added for a study of the band edges with spin–orbit coupling (methods run: r²SCAN, r²SCAN+SOC) used 7.4 vCPU-minutes.", "A calculation may also rest on runs that weren't added for it."]}}